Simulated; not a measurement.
{"formula": "Rb3K4O2I3", "space_group": "Immm", "property": "relaxed structure and formation energy", "method": {"name": "r²SCAN+rVV10", "program": "dft"}, "notes": ["A learned potential took the relaxation's first steps, and DFT finished it. No distortion of lower symmetry was looked for, except any that an order of spins or orbitals brings, so the crystal may be unstable against one.", "The values with spin–orbit coupling rest on a further run, with no atom moved. All the others leave it out.", "The hull is built from a list of measured and predicted phases of these elements, in the same method. Most of those were relaxed by a learned potential and then loosely by DFT, which in a few left the potential's cell as it was.", "A label such as Rb1 counts that element's sites, in the structure's order.", "The formation energy is relative to bcc Rb, bcc K, O₂ molecules and solid I₂.", "Our list of phases has no other structure of this formula, so none was compared.", "The gap in r²SCAN+rVV10 is typically 20 to 30% too narrow, by our tests."], "values": {"formation_energy_eV_per_atom": -1.463, "energy_above_hull_meV_per_atom": 26, "cohesive_energy_eV_per_atom": 2.82, "band_gap_eV": 1.29, "gap_is_direct": true, "least_direct_gap_eV": 1.29, "density_g_per_cm3": 3.36, "volume_Å3_per_atom": 33.99, "magnetic_order": "none", "formation_energy_with_spin_orbit_eV_per_atom": -1.456, "band_gap_with_spin_orbit_eV": 1.29, "least_direct_gap_with_spin_orbit_eV": 1.29, "dimensions_of_bonding": 3, "is_polar": false, "nearest_neighbours_Å": {"K–O": 2.54, "Rb–O": 2.74, "K–I": 3.54, "Rb–I": 3.7}, "neighbours": {"Rb1 and Rb2": "2 O at 2.74 to 2.80 Å (176 to 180° apart) and 4 I at 3.70 to 3.79 Å [RbO₂I₄ octahedron]", "K1": "1 O at 2.54 Å, 5 I (1 at 3.54 and 4 at 3.79 Å), 2 K at 3.67 Å and 2 Rb at 3.80 Å [KOI₅ octahedron]", "K2": "2 O at 2.62 Å (179° apart), 2 K at 3.67 Å, 4 I (2 at 3.72 and 2 at 3.90 Å) and 6 Rb (4 at 3.79 and 2 at 3.82 Å) [KO₂I₄ octahedron, angles 88 to 95°]", "O": "3 K (1 at 2.54 and 2 at 2.62 Å) and 3 Rb (2 at 2.74 and 1 at 2.80 Å)", "I1": "8 Rb (4 at 3.77 and 4 at 3.79 Å) and 4 K at 3.90 Å", "I2": "7 K (1 at 3.54, 2 at 3.72 and 4 at 3.79 Å) and 2 Rb at 3.70 Å"}, "shortest_distances_of_other_pairs_Å": {"Rb–Rb": 3.85}, "lowest_mixture_of_other_formulas": [{"formula": "Rb2K2OI2", "space_group": "I4/mmm", "share_of_atoms": 0.875, "formation_energy_eV_per_atom": -1.528, "structure_is_from": "OQMD"}, {"formula": "K2O", "space_group": "Fm-3m", "share_of_atoms": 0.125, "formation_energy_eV_per_atom": -1.214, "structure_is_from": "the Materials Project"}], "energy_above_that_mixture_meV_per_atom": 26}, "structure": {"cell": {"a": 5.248, "b": 5.478, "c": 28.372}, "sites": [["Rb", "2a", 0, 0, 0], ["Rb", "4j", 0.5, 0, 0.4047], ["K", "4i", 0, 0, 0.1882], ["K", "4j", 0.5, 0, 0.098], ["O", "4i", 0, 0, 0.0988], ["I", "2c", 0.5, 0.5, 0], ["I", "4i", 0, 0, 0.313]], "relaxed_in": "r²SCAN+rVV10", "before_relaxation": {"source": "a calculated one from the Alexandria database", "space_group": "Immm", "cell": {"a": 5.384, "b": 5.623, "c": 29.078}, "sites": [["Rb", "2a", 0, 0, 0], ["Rb", "4j", 0.5, 0, 0.4035], ["K", "4i", 0, 0, 0.1877], ["K", "4j", 0.5, 0, 0.0986], ["O", "4i", 0, 0, 0.0992], ["I", "2c", 0.5, 0.5, 0], ["I", "4i", 0, 0, 0.3125]]}}, "notes_on_the_results": {"notes": ["No moments survive from a start with parallel spins.", "The band gap is direct, at Γ."], "on_the_method": {"known_error": "On compounds with a large volume per atom in our tests, it missed measured formation enthalpies by 0.06 eV per atom and volumes by 1.7% on average. Its competing phases and elements may have used any of our builds. Put on one zero, their energies agreed within 0.13 meV per atom in nine of ten, but about one magnetic run in fifty ended in another state."}}, "run_times": {"relaxation_and_ground_state": ["The learned potential PET-MAD, first guess at the structure, which DFT may not use (12 atoms): 13 s on 4 vCPUs (Intel Xeon).", "r²SCAN+rVV10 single point, 3 runs (12 atoms): from 14 s (24 k-points) to 46 s (100 k-points) on 4 vCPUs (Intel Xeon), summing to 88 s.", "r²SCAN+rVV10 relaxation (12 atoms, 25 k-points, 5 steps): 24 s on 4 vCPUs (Intel Xeon).", "r²SCAN+rVV10 single point with band energies (12 atoms, 25 k-points, bands at 47 k-points): 9 s on 16 vCPUs (Intel Xeon).", "r²SCAN+rVV10 single point with band energies (12 atoms, 25 k-points, bands at 4 k-points): 14 s on 4 vCPUs (Intel Xeon).", "r²SCAN+rVV10+SOC single point with band energies (12 atoms, 24 k-points, bands at 8 k-points): 12 s on 16 vCPUs (Intel Xeon).", "Together these used 15 vCPU-minutes."]}}